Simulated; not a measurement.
{"formula": "AgGaS2", "space_group": "I-42d", "property": "formation and cohesive energy", "units": {"formation energy": "eV per atom", "cohesive energy": "eV per atom"}, "notes": ["The measured volume is a single paper's, mostly at room temperature, and other papers' can differ from it by 1 or 2%.", "These energies are for 0 K, without zero-point motion, and without spin–orbit coupling unless their method names it.", "The starting structure is a measured one from the Crystallography Open Database, with 8 atoms in the primitive cell.", "A method without structure_from relaxed the crystal itself. Its time sums all of its runs on this crystal, with any search of magnetic orders. A method with structure_from starts from that ground state, whose runs its time leaves out, and so does one with relaxed_again_from, which then relaxes the crystal by its own method. Runs on elements and free atoms, which many crystals share, are mostly left out too. Machines differ, so like runs' times can differ severalfold. K-points are counted before symmetry."], "calculated": {"the local density approximation": [{"method": "LDA", "program": "our DFT code", "notes": ["Its PAW files were made for PBE, and in tests two programs' LDA formation energies typically differed by 0.01 eV per atom, and by 0.02 in oxides."], "values": {"formation energy": -0.531}, "volume_above_measured_percent": -4.2, "vCPU_hours": 0.15, "longest_run": "Our DFT code, LDA single point with band energies (8 atoms, 147 k-points, bands at 90 k-points): 32 s on 4 vCPUs (Intel Xeon)"}], "GGAs": [{"method": "BLYP", "program": "our DFT code", "values": {"formation energy": -0.55}, "volume_above_measured_percent": 11.5, "vCPU_hours": 0.18, "longest_run": "Our DFT code, BLYP relaxation (8 atoms, 75 k-points, 7 steps): 59 s on 4 vCPUs (Intel Xeon)"}, {"method": "PBE", "program": "VASP 6.6.1", "values": {"formation energy": -0.512}, "volume_above_measured_percent": 4.8}, {"method": "PBE", "program": "our DFT code", "values": {"formation energy": -0.519}, "volume_above_measured_percent": 4.6, "vCPU_hours": 0.16, "longest_run": "Our DFT code, PBE relaxation (8 atoms, 75 k-points, 6 steps): 44 s on 4 vCPUs (Intel Xeon)"}, {"method": "PBEsol", "program": "our DFT code", "values": {"formation energy": -0.52}, "volume_above_measured_percent": -0.9, "vCPU_hours": 0.19, "longest_run": "Our DFT code, PBEsol relaxation (8 atoms, 5×5×5 k-mesh, 6 steps): 99 s on 4 vCPUs (Intel Xeon)"}, {"method": "PBEsol", "program": "VASP 6.6.1", "values": {"formation energy": -0.515}, "volume_above_measured_percent": -0.8}, {"method": "revPBE", "program": "our DFT code", "values": {"formation energy": -0.484}, "volume_above_measured_percent": 7.9, "vCPU_hours": 0.2, "longest_run": "Our DFT code, revPBE relaxation (8 atoms, 75 k-points, 6 steps): 46 s on 4 vCPUs (Intel Xeon)"}, {"method": "RPBE", "program": "our DFT code", "values": {"formation energy": -0.485}, "volume_above_measured_percent": 9.2, "vCPU_hours": 0.14, "longest_run": "Our DFT code, RPBE relaxation (8 atoms, 5×5×5 k-mesh, 2 steps): 24 s on 4 vCPUs (Intel Xeon)"}], "GGAs with dispersion forces": [{"method": "BEEF-vdW", "program": "VASP 6.6.1", "values": {"formation energy": -0.525}, "volume_above_measured_percent": 7.5}, {"method": "optB86b-vdW", "program": "VASP 6.6.1", "values": {"formation energy": -0.519}, "volume_above_measured_percent": 2.1}, {"method": "optB88-vdW", "program": "VASP 6.6.1", "values": {"formation energy": -0.545}, "volume_above_measured_percent": 4.1}, {"method": "PBE+D3", "program": "our DFT code", "values": {"formation energy": -0.519}, "volume_above_measured_percent": 0.6, "vCPU_hours": 0.087, "longest_run": "Our DFT code, PBE+D3 relaxation (8 atoms, 75 k-points, 6 steps): 45 s on 4 vCPUs (Intel Xeon)"}, {"method": "rev-vdW-DF2", "program": "VASP 6.6.1", "values": {"formation energy": -0.525}, "volume_above_measured_percent": 2.5}, {"method": "revPBE+D3", "program": "our DFT code", "values": {"formation energy": -0.506}, "volume_above_measured_percent": -0.7, "vCPU_hours": 0.12, "longest_run": "Our DFT code, revPBE+D3 relaxation (8 atoms, 75 k-points, 6 steps): 46 s on 4 vCPUs (Intel Xeon)"}, {"method": "rVV10", "program": "VASP 6.6.1", "values": {"formation energy": -0.527}, "volume_above_measured_percent": 5.7}, {"method": "vdW-DF-cx", "program": "VASP 6.6.1", "values": {"formation energy": -0.506}, "volume_above_measured_percent": 0.5}, {"method": "vdW-DF2", "program": "VASP 6.6.1", "values": {"formation energy": -0.571}, "volume_above_measured_percent": 14.0}, {"method": "vdW-DF3-opt2", "program": "VASP 6.6.1", "values": {"formation energy": -0.525}, "volume_above_measured_percent": 1.9}], "meta-GGAs": [{"method": "LAK", "program": "VASP 6.6.1", "values": {"formation energy": -0.735}, "volume_above_measured_percent": 7.3}, {"method": "MS2", "program": "VASP 6.6.1", "values": {"formation energy": -0.492}, "volume_above_measured_percent": 1.7}, {"method": "OFR2", "program": "VASP 6.6.1", "notes": ["In our tests this functional took one or more elements, which it isn't run on, to energies that seem too low by over 0.1 eV per atom. A compound could do the same."], "values": {"formation energy": -0.549}, "volume_above_measured_percent": 0.1}, {"method": "revTPSS", "program": "VASP 6.6.1", "notes": ["In our tests this functional took one or more elements, which it isn't run on, to energies that seem too low by over 0.1 eV per atom. A compound could do the same."], "values": {"formation energy": -0.435}, "volume_above_measured_percent": 2.5}, {"method": "r²SCAN", "program": "our DFT code", "values": {"formation energy": -0.634, "cohesive energy": 3.54}, "volume_above_measured_percent": 1.7, "vCPU_hours": 0.084, "longest_run": "Our DFT code, r²SCAN single point (8 atoms, 245 k-points): 21 s on 4 vCPUs (Intel Xeon Platinum 8175M)"}, {"method": "r²SCAN", "program": "VASP 6.6.1", "values": {"formation energy": -0.632, "cohesive energy": 3.52}, "volume_above_measured_percent": 1.8}, {"method": "r²SCAN", "program": "ABINIT 10.8.3", "values": {"formation energy": -0.635}, "volume_above_measured_percent": 1.7}, {"method": "r²SCAN+D3", "program": "our DFT code", "values": {"formation energy": -0.628}, "volume_above_measured_percent": 0.1, "vCPU_hours": 0.18, "longest_run": "Our DFT code, r²SCAN+D3 relaxation (8 atoms, 75 k-points, 5 steps): 55 s on 4 vCPUs (Intel Xeon)"}, {"method": "r²SCAN+D4", "program": "our DFT code", "values": {"formation energy": -0.636}, "volume_above_measured_percent": 0.3, "vCPU_hours": 0.18, "longest_run": "Our DFT code, r²SCAN+D4 relaxation (8 atoms, 75 k-points, 5 steps): 57 s on 4 vCPUs (Intel Xeon)"}, {"method": "r²SCAN+rVV10", "program": "our DFT code", "values": {"formation energy": -0.622, "cohesive energy": 3.71}, "volume_above_measured_percent": 0.3, "vCPU_hours": 0.25, "longest_run": "Our DFT code, r²SCAN+rVV10 relaxation (8 atoms, 75 k-points, 5 steps): 1.7 min on 4 vCPUs (Intel Xeon)"}, {"method": "r²SCAN-L", "program": "VASP 6.6.1", "notes": ["In our tests this functional took one or more elements, which it isn't run on, to energies that seem too low by over 0.1 eV per atom. A compound could do the same."], "values": {"formation energy": -0.602}, "volume_above_measured_percent": 2.8}, {"method": "SCAN", "program": "VASP 6.6.1", "values": {"formation energy": -0.598}, "volume_above_measured_percent": 1.0}], "hybrid functionals": [{"method": "B3LYP", "program": "our DFT code", "values": {"formation energy": -0.67}, "volume_above_measured_percent": 8.1, "vCPU_hours": 1.6, "longest_run": "Our DFT code, B3LYP relaxation (8 atoms, 32 k-points, 5 steps): 5.1 min on 16 vCPUs (Intel Xeon)"}, {"method": "HSE06", "program": "our DFT code", "values": {"formation energy": -0.642}, "volume_above_measured_percent": 2.9, "vCPU_hours": 0.83, "longest_run": "Our DFT code, HSE06 relaxation (8 atoms, 32 k-points, 4 steps): 2.3 min on 16 vCPUs (Intel Xeon)"}, {"method": "HSE06", "program": "VASP 6.6.1", "values": {"formation energy": -0.63}, "volume_above_measured_percent": 2.5}, {"method": "HSE06+D3", "program": "our DFT code", "values": {"formation energy": -0.628}, "volume_above_measured_percent": -1.4, "vCPU_hours": 0.65, "longest_run": "Our DFT code, r²SCAN+rVV10 relaxation (8 atoms, 75 k-points, 5 steps): 1.7 min on 4 vCPUs (Intel Xeon)"}, {"method": "HSEsol", "program": "our DFT code", "values": {"formation energy": -0.643}, "volume_above_measured_percent": -0.9, "vCPU_hours": 1.1, "longest_run": "Our DFT code, HSEsol relaxation (8 atoms, 32 k-points, 6 steps): 2.7 min on 16 vCPUs (Intel Xeon)"}, {"method": "PBE0", "program": "our DFT code", "values": {"formation energy": -0.653}, "volume_above_measured_percent": 2.6, "vCPU_hours": 0.62, "longest_run": "Our DFT code, PBE0 relaxation (8 atoms, 32 k-points, 3 steps): 94 s on 16 vCPUs (Intel Xeon)"}, {"method": "r²SCAN0", "program": "our DFT code", "values": {"formation energy": -0.729}, "volume_above_measured_percent": 1.4, "vCPU_hours": 0.73, "longest_run": "Our DFT code, r²SCAN0 single point with band energies (8 atoms, 75 k-points, bands at 2 k-points): 73 s on 16 vCPUs (Intel Xeon)"}, {"method": "r²SCANh", "program": "our DFT code", "values": {"formation energy": -0.673}, "volume_above_measured_percent": 1.6, "vCPU_hours": 1.1, "longest_run": "Our DFT code, r²SCANh relaxation (8 atoms, 32 k-points, 4 steps): 2.9 min on 16 vCPUs (Intel Xeon)"}]}, "without_a_value": [{"methods": ["AM05 in VASP"], "why": "It ran, and gave no value of this that we count. Its report says: Elemental S couldn't be calculated in AM05, so there is no formation energy."}]}